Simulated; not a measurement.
{"material": "amorphous W₅₉Cu₂₉Al₁₂", "nominal_atomic_percent": {"Al": 12.0, "Cu": 29.0, "W": 59.0}, "how_its_cells_were_made": "The learned potential PET-MAD-S 1.6 cooled 6 melts of about 100 atoms (starting temperature 2900 to 3300 K) at 32 to 98 K/ps, with its pressure corrected to DFT's, to 45% of their starting temperature, and then to 300 K in a few ps. VASP, in r²SCAN at one k-point, without spin, then relaxed each glass's atoms and volume at 0 K. So fast a quench leaves more disorder than a real glass has, and the composition may really crystallise or unmix.", "cell": "Number 5 of 5. One cell's values scatter about the glass's.", "atoms_in_the_cell": {"Al": 12, "Cu": 30, "W": 60}, "structure": {"method": "A learned potential's quench, relaxed in r²SCAN by VASP.", "cubic_cell_side_angstrom": 11.48, "positions_angstrom": {"Al": [[3.94, 5.67, 0.82], [9.12, 2.72, 4.51], [8.43, 0.41, 0.68], [1.8, 0.8, 1.91], [3.8, 9.19, 4.99], [1.81, 10.92, 4.62], [10.78, 5.52, 0.86], [3.25, 11.01, 11.29], [2.64, 4.43, 3.65], [11.23, 1.25, 3.57], [5.19, 2.69, 9.36], [5.04, 4.25, 5.35]], "Cu": [[0.83, 1.33, 11.04], [10.75, 0.69, 1.28], [7.3, 5.2, 1.42], [10.86, 10.92, 5.21], [2.53, 7.92, 6.63], [0.95, 9.77, 6.71], [9.89, 7.09, 2.65], [4.19, 1.16, 1.49], [10.35, 8.68, 6.38], [9.61, 6.58, 5.11], [8.48, 7.32, 0.87], [2.98, 5.69, 5.82], [8.99, 2.46, 2.03], [6.31, 3.4, 7.21], [0.11, 10.36, 2.92], [0.02, 3.58, 4.31], [0.73, 8.54, 4.56], [5.06, 5.42, 3.01], [11.01, 1.85, 5.93], [2.86, 3.21, 1.51], [1.69, 5.43, 1.62], [3.14, 10.26, 6.98], [4.5, 2.72, 3.5], [4.04, 4.38, 7.76], [6.38, 1.18, 7.84], [5.28, 3.47, 1.16], [9.43, 4.75, 3.16], [3.59, 4.36, 10.28], [5.25, 11.09, 6.37], [3.33, 1.92, 10.89]], "W": [[5.35, 6.97, 5.26], [8.43, 0.86, 9.42], [2.17, 2.05, 4.61], [1.69, 0.9, 6.85], [4.38, 0.12, 3.93], [5.33, 10.3, 1.34], [6.14, 5.01, 10.48], [5.2, 9.41, 10.18], [2.73, 7.1, 3.55], [0.38, 6.49, 6.46], [9.34, 9.03, 4.09], [5.09, 8.47, 7.45], [5.04, 8.2, 2.89], [2.17, 6.01, 8.4], [0.27, 3.13, 1.76], [4.14, 0.21, 8.75], [9.34, 6.56, 7.81], [3.4, 8.32, 0.45], [6.56, 1.59, 5.14], [4.09, 1.96, 6.58], [6.45, 9.84, 4.58], [6.02, 0.47, 10.79], [11.15, 5.21, 9.22], [10.06, 3.05, 11.06], [8.41, 3.77, 8.73], [8.66, 1.95, 6.97], [8.37, 10.89, 6.27], [2.83, 8.9, 9.23], [6.75, 10.26, 8.33], [7.77, 9.58, 11.0], [10.31, 7.79, 10.68], [1.4, 3.74, 6.6], [7.72, 4.9, 5.56], [6.04, 7.42, 0.56], [11.07, 2.32, 8.61], [0.37, 5.94, 3.82], [6.15, 5.91, 7.6], [9.96, 9.61, 1.22], [1.46, 11.2, 9.17], [7.54, 9.46, 2.23], [6.96, 3.58, 3.34], [2.22, 2.66, 8.75], [10.38, 10.89, 10.38], [0.99, 9.64, 11.37], [10.22, 4.32, 6.55], [9.13, 9.28, 8.55], [8.7, 5.46, 10.56], [0.23, 8.33, 8.72], [7.72, 8.12, 6.34], [10.62, 11.29, 7.74], [7.38, 2.78, 11.24], [0.68, 7.88, 1.79], [8.8, 11.47, 3.5], [1.17, 3.91, 10.95], [6.54, 1.06, 2.44], [2.63, 9.67, 2.48], [4.36, 6.79, 9.72], [7.38, 6.88, 3.64], [1.48, 6.74, 10.82], [7.21, 7.53, 9.37]]}}, "density": {"method": "The volume that VASP's r²SCAN gave after the learned potential's quench.", "known_error": "Against 31 measured amorphous metals it was 3% high on average, and its root-mean-square error in a change was 9%.", "g_per_cm3": 14.6}, "resistivity": {"method": "Calculated by the Kubo–Greenwood formula, in r²SCAN without spin, by our plane-wave PAW DFT code, at 500 eV on a shifted 3×3×3 mesh. The formula's delta function is broadened to a half-width of 0.1 eV at 1/e of its height. The conductivity is averaged over the axes. The structure is VASP's relaxed one, with no thermal motion, so the temperature enters only by the Fermi function. Spin–orbit coupling, localisation beyond the cell, and a real sample's impurities, voids and surfaces are left out.", "known_error": "It narrowly missed our bar on 93 measured amorphous metals with under 40% of Mn, Fe and Co. It was about 10% low on average, and the root-mean-square error of the logarithm was 26% (32% among films), against 53% for one constant. By a split made afterwards, the 71 that are based on transition metals give 21% against 28%, with 83% of clearly different pairs in the right order, where our bar is 85%. All ten that measure over 300 µΩ cm came out at 0.4 to 0.7 of that. Only one of the 93 held nitrogen, and none was a boride or phosphide of an early transition metal.", "cautions": ["Some of these results are doubtful; see the notes after them."], "at_300_k_microohm_cm": 155.0, "at_other_broadenings_microohm_cm": {"0.05 eV": 159.0, "0.2 eV": 162.0, "0.4 eV": 159.0}, "notes_on_the_results": {"cautions": ["In this cell, the program found no broadening at which the conductivity is level at 300 K.", "Among the checked alloys that were calculated at 100 to 200 µΩ cm, one constant did as well as this method (22%), so a small difference from another such alloy may not be real."]}}, "density_of_states": {"method": "Our sums over the same levels, in r²SCAN without spin, by our plane-wave PAW DFT code, each broadened by exp(−x²/s²) with s = 0.15 eV, and counting both spins.", "known_error": "It wasn't checked against measurements. A measured Sommerfeld coefficient is larger than the bare one, by the electrons' coupling to vibrations and spins.", "at_the_fermi_level_per_ev_and_atom": 0.54}, "run_times": ["r²SCAN ground state and Kubo–Greenwood sums in our DFT code (102 atoms): 269 s on 16 vCPUs (AMD EPYC)."]}